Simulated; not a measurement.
{"formula": "Pd2ZnSi2", "space_group": "C2/m", "property": "Bader charges", "method": {"name": "r²SCAN, with Bader's analysis of the density", "program": "our DFT code", "known_error": "In our tests on over 100 crystals, our DFT code's and VASP's mean charges of an element differed by 0.01 e in the median, and by about 0.3 e at most, in perchlorates, where our DFT code's match a calculation with all the electrons."}, "notes": ["A Bader charge is not an oxidation state: in a salt it's usually smaller, and in an alloy it also counts how the atoms share the space.", "Our own script averages the atoms' charges, and gives any maximum of the density on a bond between two like atoms of a non-metal or metalloid to those atoms.", "Electrons between the atoms, as in an electride, count as an atom's unless the density has a maximum there."], "structure": {"cell": {"a": 5.504, "b": 6.927, "c": 4.39, "beta": 107.18}, "sites": [["Pd", "4g", 0, 0.201, 0], ["Zn", "2c", 0, 0, 0.5], ["Si", "4i", 0.3809, 0, 0.2192]], "relaxed_in": "r²SCAN", "starting_structure": "a calculated one from the Alexandria database"}, "values": {"mean_charges_e": {"Pd": -0.69, "Zn": 0.5, "Si": 0.44}, "mean_basin_volumes_Å3": {"Pd": 18.6, "Zn": 14.1, "Si": 14.4}}, "ground_state": {"method": "r²SCAN", "program": "our DFT code", "energy_above_hull_meV_per_atom": 87, "magnetic_order": "none"}, "run_times": {"this_property": ["Our DFT code, r²SCAN single point with Bader charges (5 atoms, 1,080 k-points): 23 s on 4 vCPUs (Intel Xeon)."]}}